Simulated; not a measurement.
{"formula": "RbZnNpTe3", "space_group": "Cmcm", "property": "effective masses", "method": {"name": "r²SCAN+rVV10 without spin–orbit coupling or phonons, as the bare bands' conductivity masses, averaged over each edge's carriers at 300 K", "program": "The DFT code and BoltzTraP2 26.3.1", "known_error": "We have no test on magnets or on f bands, whose masses depend strongly on the functional."}, "notes": ["A carrier's mass is the harmonic mean over directions.", "The distance to the next band is the least at one k-point, among the states within 0.1 eV of the edge.", "A density-of-states mass is that of one band with both spins which would hold as many carriers.", "The moments are held in their order, which a real crystal may have lost at 300 K. Another order, even of nearly the same energy, can halve or double a heavy mass.", "In reality an actinide's 5f bands are much changed by spin–orbit coupling and by correlation, which are left out, so the figures for any edge that is made of them are only a rough guide.", "Coordinates of k are in the reciprocal axes of the conventional cell.", "The remaining notes are on the crystal's structure and ground state.", "A partly filled 5f shell has several states in r²SCAN, and a calculation can end in one that is up to 0.1 eV per atom above the lowest, with another gap and another ranking of the magnetic orders.", "The ground state's moments on neptunium are the spins alone, without the orbital moments that spin–orbit coupling brings. The real moments on neptunium, and their order, may be quite different, or they may vanish.", "The ground state's two gaps alone don't show whether spin–orbit coupling has inverted the bands.", "With moments on an open 5f shell, the gap in r²SCAN+rVV10 was typically one to two thirds of HSE06's in our tests, both without spin–orbit coupling, which may narrow them.", "With spin–orbit coupling a gap in r²SCAN+rVV10 is usually too narrow, unless the bands are inverted, so it needn't be nearer the real one than the gap without.", "r²SCAN+rVV10 can choose the wrong magnetic order, or give one to a crystal that really has none."], "caution": "Some of these results are doubtful; see the notes after them.", "values": {"electron_mass_mₑ": 0.42, "electron_masses_by_direction_mₑ": {"along a": 0.17, "along c": 1.1, "along b": 2.1}, "electron_density_of_states_mass_mₑ": 0.5, "effective_density_of_conduction_states_at_300_K_per_cm3": 8.9e+18, "conduction_bottom_at": "zone-boundary point k = (0, 1, 0)", "distance_to_the_next_conduction_band_of_its_spin_eV": 0.2, "distance_to_the_conduction_bottom_of_the_other_spin_eV": 0.27, "hole_mass_mₑ": 0.58, "hole_masses_by_direction_mₑ": {"along a": 0.21, "along b": 3.6, "along c": 12}, "hole_density_of_states_mass_mₑ": 1.1, "effective_density_of_valence_states_at_300_K_per_cm3": 2.7e+19, "valence_top_at": "Γ", "distance_to_the_next_valence_band_of_its_spin_eV": 0.0, "distance_to_the_valence_top_of_the_other_spin_eV": 1.05}, "structure": {"cell": {"a": 4.466, "b": 15.872, "c": 11.874}, "sites": [["Rb", "4c", 0, 0.2539, 0.25], ["Zn", "4c", 0, 0.5397, 0.25], ["Np", "4a", 0, 0, 0], ["Te", "4c", 0, 0.9357, 0.25], ["Te", "8f", 0, 0.3687, 0.5649]], "relaxed_in": "r²SCAN+rVV10", "starting_structure": "a calculated one from the Alexandria database"}, "ground_state": {"method": "r²SCAN+rVV10", "program": "dft", "energy_above_hull_meV_per_atom": 4, "magnetic_order": "ferromagnetic", "kind_of_order_is_decided_in_this_method": false}, "notes_on_the_results": {"notes": ["Spin–orbit coupling, which is left out, takes much of r²SCAN+rVV10's gap, so the real masses may be far from these, and even several times lighter.", "The gap of these bands, 0.80 eV, is well under HSE06's, 1.46, so a light band's mass is probably too light.", "The remaining notes are on the crystal's structure and ground state.", "The magnetic order is undecided, since the lowest states are too close to rank with confidence.", "The gap depends on the order: in r²SCAN+rVV10 and on the same k-points, another state, with opposed spins and no net moment, has a gap that is 0.06 eV wider."]}, "run_times": {"this_property": ["r²SCAN+rVV10 single point with band energies, 6 runs (12 atoms, 120 k-points, spin-polarised): from 64 s (bands at 34 k-points) to 2.2 min (bands at 320 k-points) on 16 vCPUs (AMD EPYC), summing to 9.9 min.", "BoltzTraP2, band interpolation and Boltzmann transport (12 atoms, 11 bands, 702 irreducible k-points): 14 s on 4 vCPUs (Intel Xeon).", "Together these used 2.7 vCPU-hours."]}}